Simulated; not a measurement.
{"formula": "Sr5Ti2N6", "space_group": "C2/c", "property": "point defect", "of": {"defect": "Ti vacancy"}, "method": {"name": "HSE06 supercell at one k-point, with the atoms held where r²SCAN left them after a search in PBEsol, and corrected for its size", "program": "VASP 6.6.1, with our DFT code for the band gap and the permittivities, and pydefect 0.10.1 for the correction"}, "notes": ["Charges from +4 to −4 were calculated, in a supercell of 78 atoms whose images lie 10.6 Å apart. There, at one mean-value k-point, away from Γ, VASP relaxed 65 defect structures with PBEsol, and then, with r²SCAN, the best at each charge that the defect held. A relaxation stops, often at its first step in the second functional, once it is predicted to gain under 4 meV more in the first or 8 meV in the second, and that gain is counted. One that runs out of steps may have up to 50 meV left. The size correction (after Kumagai and Oba) uses a static permittivity of 15.0 to 19.2 by axis.", "Only the nearest neighbours are listed, so longer bonds may be left out.", "The remaining notes are on the crystal's structure and ground state.", "The gap in r²SCAN is typically 20 to 30% too narrow, by our tests."], "caution": "Some of these results are doubtful; see the notes after them.", "values": {"host_band_gap_eV": 2.59, "stable_charges": null, "transition_levels": [{"charges": "+2/+1", "above_valence_band_eV": 1.61, "below_conduction_band_eV": 0.98}, {"charges": "+1/-1", "above_valence_band_eV": null, "below_conduction_band_eV": null}, {"charges": "-1/-2", "above_valence_band_eV": 2.3, "below_conduction_band_eV": 0.29}, {"charges": "-2/-4", "above_valence_band_eV": 2.47, "below_conduction_band_eV": 0.12}]}, "structure": {"cell": {"a": 10.581, "b": 6.826, "c": 13.593, "beta": 101.83}, "sites": [["Sr", "4e", 0, 0.1426, 0.25], ["Sr", "8f", 0.0402, 0.2371, 0.0012], ["Sr", "8f", 0.1559, 0.3812, 0.7213], ["Ti", "8f", 0.224, 0.3905, 0.4285], ["N", "8f", 0.0555, 0.4847, 0.3761], ["N", "8f", 0.1479, 0.0261, 0.6444], ["N", "8f", 0.2121, 0.1044, 0.4266]], "relaxed_in": "r²SCAN", "starting_structure": "a calculated one from the Materials Project"}, "ground_state": {"method": "r²SCAN", "program": "our DFT code", "energy_above_hull_meV_per_atom": 35, "magnetic_order": "none"}, "notes_on_the_results": {"notes": ["VASP then ran HSE06 on eight of the defect's structures and on the perfect cell, with the atoms held. Those are the states that were stable in r²SCAN or might become so, and the hybrid hasn't tested any other charge. The valence-band top is the perfect cell's highest level, moved by r²SCAN's step from its k-point to the true top, and the gap of 2.6 eV is HSE06's by our DFT code.", "At a charge of 0 it was run only without spin, between two states that have spin. So a lower state there may have been missed, and the level that skips it isn't settled.", "As the Fermi level rises through the gap, the defect's charge seems to go from +2 to +1, then −1, then −2, then −4. (+2/+1) lies 1.61 eV above the valence-band top and 0.98 eV below the conduction-band bottom. (+1/−1) isn't settled, and came out 1.72 eV above the valence-band top and 0.87 eV below the conduction-band bottom. It takes more than one electron at once (negative U), and there the charge 0 lies 0.14 eV higher. (−1/−2) lies 2.30 eV above the valence-band top and 0.29 eV below the conduction-band bottom. (−2/−4) lies 2.47 eV above the valence-band top and 0.12 eV below the conduction-band bottom. It takes more than one electron at once (negative U), and there the charge −3 lies 0.60 eV higher.", "Counting from the valence-band top, the study from r²SCAN's energies, in the same gap, has (+2/−1) at 1.55 eV; (−1/−2) at 2.25 eV; (−2/−4) at 2.39 eV.", "At a charge of −4, its 4 nearest N (at first 1.89 to 1.96 Å away) move by 0.3 to 0.8 Å outwards. At a charge of −2, one N atom nearby moves 1.9 Å, into the empty site, and then has 1 N at 1.39 Å, while one other N atom moves 1.1 Å away from the site. At a charge of −1, with one unpaired electron and 80% of the atoms' spin on two N, one N atom nearby moves 2.0 Å, into the empty site, and then has 1 N at 1.32 Å, while one other N atom moves 1.0 Å away from the site. At a charge of +1, with one unpaired electron and 44% of the atoms' spin on three Sr, one N atom nearby moves 2.1 Å, into the empty site, and then has 2 N at 1.32 to 1.35 Å. At a charge of +2, one N atom nearby moves 1.9 Å, into the empty site, and then has 2 N at 1.33 Å, while 2 other N atoms move 1.0 to 1.1 Å.", "At a charge of 0, HSE06 leaves a force of 1.4 eV/Å, net of any in the perfect cell, on an atom of a localised state that misses being stable by 0.14 eV, so that state might gain up to some tenths of an eV by relaxing.", "At a charge of −2 or above, the vacancy's holes can bond the anions around it in many ways. So further starting structures brought those anions together, or moved one towards the empty site. The most promising new structures, if any, were also relaxed in r²SCAN, and count where it finds them clearly lower. A still lower one isn't ruled out. That near the conduction-band bottom, and at so high a charge, (−1/−2) and (−2/−4) may not lie in the gap at all, given the error of the correction for the cell's size.", "HSE06 often makes so wide a gap too narrow, by a few tenths of an eV or, in the widest, by over 2 eV, so levels may lie further from one edge or both than is given, and one just inside the true gap may be missed.", "The remaining notes are on the crystal's structure and ground state.", "The crystal lies 35 meV per atom above another structure of this formula, one built by analogy with a form of Ba₅Ti₂N₆, in space group P-1."], "on_the_method": {"known_error": "This sort of defect wasn't checked systematically, but donors' levels deeper than 0.1 eV were 0.3 eV from measured ones on average, and anion vacancies' 0.5 eV."}}, "run_times": {"this_property": ["Our DFT code, r²SCAN single point (26 atoms, 24 k-points): 22 s on 4 vCPUs (Intel Xeon).", "Our DFT code, HSE06 single point with band energies (26 atoms, 30 k-points, bands at 1 k-point): 3.3 min on 32 vCPUs (Intel Xeon).", "Our DFT code, r²SCAN single point with band energies (26 atoms, 42 k-points, bands at 4 k-points): 16 s on 16 vCPUs (Intel Xeon).", "Our DFT code, r²SCAN DFPT Γ-point phonons, permittivity and Born charges with their ground state (26 atoms, 32 k-points, further k-points of its own for the field's response): 3.8 min on 16 vCPUs (Intel Xeon).", "pydefect, finite-size charge corrections, 70 runs: 2 to 4 s each on 4 vCPUs, summing to 2.9 min.", "Its runs, timed or not, include those on the perfect crystal, and the semilocal search for the defect's structures."]}}